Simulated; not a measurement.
{"formula": "La3InO6", "space_group": "Cmc2_1", "property": "surface energy and band edges", "of": {"face": "(0 1 0)", "termination": "2 O, with O at 0.22 Å and 3 La at 1.10 Å beneath it as cut"}, "method": {"name": "r²SCAN on a slab, with HSE06 for the band edges that are marked so", "program": "dft", "known_error": "In our tests on ten faces, ionisation energies were on average 0.4 eV off in HSE06 and 0.8 in r²SCAN, and up to 1.1 and 1.7 too low (MgO), and seven faces' affinities 0.3 and 0.4 eV off on average, and up to 0.9 and 1.2; the surface energy is untested."}, "notes": ["The band edges are the crystal's own, and leave out the face's states in the gap.", "The cut breaks 21.7 La–O (2.39 to 2.72 Å) bonds per nm², for the two new faces together.", "The slab is bare and stoichiometric. A learned potential (PET-OMat) chose its cut and starting positions, from which r²SCAN relaxed it, with its middle held. A reconstruction may have been missed.", "The remaining notes are on the crystal's structure and ground state.", "The gap in r²SCAN is typically 20 to 30% too narrow, by our tests."], "values": {"surface_energy_J_per_m2": 1.38, "ionisation_energy_eV": 6.14, "electron_affinity_eV": 2.85, "ionisation_energy_hse06_eV": 6.85, "electron_affinity_hse06_eV": 2.57, "gap_at_face_eV": 2.59, "filled_surface_states_above_valence_top_eV": 0.7, "tensile_surface_stress_averaged_over_directions_N_per_m": -1.1, "outer_atoms_move_out_from_slab_middle_A": {"O": -0.29}}, "structure": {"cell": {"a": 9.466, "b": 11.902, "c": 5.842}, "sites": [["La", "4a", 0, 0.1034, 0], ["La", "8b", 0.1958, 0.3934, 0.0432], ["In", "4a", 0, 0.314, 0.5678], ["O", "4a", 0, 0.2823, 0.2256], ["O", "4a", 0, 0.4681, 0.734], ["O", "8b", 0.1594, 0.0135, 0.2732], ["O", "8b", 0.1595, 0.2365, 0.7569]], "relaxed_in": "r²SCAN", "starting_structure": "a calculated one from the Alexandria database", "slab": {"atoms": 60, "thickness_A": 17.9, "surface_cell": {"a": 5.84, "b": 9.47, "gamma": 90.0}}}, "ground_state": {"method": "r²SCAN", "program": "dft", "energy_above_hull_meV_per_atom": 29, "magnetic_order": "none"}, "notes_on_the_results": {"notes": ["Another cut of this face gives 1.29 J/m²."]}, "run_times": {"this_property": ["The learned potential PET-OMat, first guess at the structure, which DFT may not use (20 atoms): 11 s on 4 vCPUs (AMD EPYC).", "The learned potential PET-OMat, screening and relaxations of candidate slabs, 3 runs (at most 128 atoms): from 1.9 min (1 face) to 13 min (13 faces) on 16 vCPUs, summing to 17 min.", "r²SCAN relaxation in a fixed cell (40 atoms, 9 k-points, cell with vacuum, 6 steps): 4 s on one H100 GPU.", "r²SCAN relaxation in a fixed cell, 7 runs (cell with vacuum): from 27 s (40 atoms, 6 k-points, 6 steps) to 2.1 min (100 atoms, 6 k-points, 7 steps) on 16 vCPUs (AMD EPYC), summing to 6.7 min.", "r²SCAN single point, 7 runs: from 13 s (20 atoms, 48 k-points) to 64 s (40 atoms, 12 k-points, cell with vacuum) on 4 vCPUs, summing to 4.5 min.", "r²SCAN single point, 8 runs (cell with vacuum): from 23 s (40 atoms, 12 k-points) to 89 s (100 atoms, 8 k-points) on 16 vCPUs (AMD EPYC), summing to 5.8 min.", "r²SCAN single point with band energies, 4 runs (cell with vacuum): from 94 s (60 atoms, 12 k-points, bands at 18 k-points) to 4.3 min (100 atoms, 8 k-points, bands at 18 k-points) on 16 vCPUs (AMD EPYC), summing to 9.5 min.", "r²SCAN single point with band energies, 2 runs (20 atoms, bands at 1 k-point): 14 s (16 k-points) and 22 s (36 k-points) on 4 vCPUs (AMD EPYC).", "HSE06 single point with band energies (20 atoms, 16 k-points, bands at 2 k-points): 40 s on 16 vCPUs (AMD EPYC).", "HSE06 single point, 4 runs (6 k-points, cell with vacuum): from 15 min (40 atoms) to 93 min (60 atoms) on 16 vCPUs (AMD EPYC), summing to 2.4 h.", "Together these used 49 vCPU-hours and 4 s of an H100.", "These runs were for 4 cuts of its faces together."]}}